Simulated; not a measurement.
{"formula": "Rh2Se", "space_group": "Cmcm", "property": "band gap", "method": {"name": "HSE06, without phonons or spin–orbit coupling", "program": "dft", "known_error": "In our tests HSE06 closed several narrow gaps, of up to 0.3 eV, and an optical one of 0.75 eV. A zero can also be false where the real crystal has a lower symmetry."}, "notes": ["The calculation keeps the crystal's symmetry, so it could miss a gap that needs orbitals or charges to order, or atoms to pair."], "values": {"band_gap_eV": 0.0}, "structure": {"cell": {"a": 3.713, "b": 14.761, "c": 3.949}, "sites": [["Rh", "4c", 0, 0.0605, 0.25], ["Rh", "4c", 0, 0.4299, 0.25], ["Se", "4c", 0, 0.6657, 0.25]], "relaxed_in": "r²SCAN+rVV10", "starting_structure": "a calculated one from the Alexandria database"}, "ground_state": {"method": "r²SCAN+rVV10", "program": "dft", "energy_above_hull_meV_per_atom": 73, "band_gap_eV": 0.0, "magnetic_order": "none"}, "run_times": {"this_property": ["HSE06 single point with band energies (6 atoms, 189 k-points, bands at 11 k-points): 27 s on 16 vCPUs (AMD EPYC).", "HSE06 single point (6 atoms, 189 k-points): 19 s on 16 vCPUs (AMD EPYC).", "Together these used 12 vCPU-minutes."]}}